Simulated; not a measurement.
{"formula": "Sr(NO3)2", "space_group": "Fdd2", "property": "effective masses", "method": {"name": "r²SCAN without spin–orbit coupling or phonons, as the bare bands' conductivity masses, averaged over each edge's carriers at 300 K", "program": "The DFT code and BoltzTraP2 26.3.1"}, "notes": ["A carrier's mass is the harmonic mean over directions.", "The distance to the next band is the least at one k-point, among the states within 0.1 eV of the edge.", "Coordinates of k are in the reciprocal axes of the conventional cell.", "The remaining notes are on the crystal's structure and ground state.", "The gap in r²SCAN is typically 20 to 30% too narrow, by our tests."], "caution": "Some of these results are doubtful; see the notes after them.", "values": {"electron_mass_mₑ": 4.8, "electron_masses_by_direction_mₑ": {"along a": 4.6, "along c": 4.6, "along b": 5.1}, "electron_density_of_states_mass_mₑ": 6.1, "effective_density_of_conduction_states_at_300_K_per_cm3": 3.8e+20, "conduction_bottom_at": "near k = (0.71, 0, 0)", "distance_to_the_next_conduction_band_eV": 0.0, "hole_mass_mₑ": 18, "hole_masses_by_direction_mₑ": {"along a": 11, "along b": 20, "along c": 34}, "hole_density_of_states_mass_mₑ": 17, "effective_density_of_valence_states_at_300_K_per_cm3": 1.8e+21, "valence_top_at": "near k = (0.71, 0, 0)", "distance_to_the_next_valence_band_eV": 0.0}, "structure": {"cell": {"a": 11.276, "b": 12.289, "c": 6.965}, "sites": [["Sr", "8a", 0, 0, 0], ["N", "16b", 0.0265, 0.215, 0.6307], ["O", "16b", 0.0186, 0.3642, 0.2162], ["O", "16b", 0.0352, 0.1994, 0.1182], ["O", "16b", 0.1235, 0.4601, 0.8096]], "relaxed_in": "r²SCAN", "starting_structure": "a calculated one from the Alexandria database"}, "ground_state": {"method": "r²SCAN", "program": "dft", "energy_above_hull_meV_per_atom": 29, "magnetic_order": "none"}, "notes_on_the_results": {"notes": ["The remaining notes are on the crystal's structure and ground state.", "The crystal lies 29 meV per atom above another structure of this formula, a measured one (COD 9011344) in space group Pa-3."], "on_the_method": {"known_error": "We have no test on bands as narrow as its electrons' and holes', whose masses depend strongly on the functional, and whose real carriers often hop as small polarons."}}, "run_times": {"this_property": ["r²SCAN single point with band energies, 5 runs (18 atoms, 45 k-points): from 10 s (bands at 51 k-points) to 34 s (bands at 320 k-points) on 16 vCPUs (AMD EPYC), summing to 1.9 min.", "BoltzTraP2, band interpolation and Boltzmann transport (18 atoms, 8 bands, 308 irreducible k-points): 8 s on 4 vCPUs (Intel Xeon).", "Together these used 32 vCPU-minutes."]}}